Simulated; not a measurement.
{"formula": "MgTi2S4", "space_group": "C2/m", "property": "electric field gradients and quadrupole couplings", "method": {"name": "r²SCAN", "program": "dft", "known_error": "In our tests on 74 crystals, none a known magnet or with a U, 83 quadrupole couplings lay typically 10% from the measured ones, but small ones can be far off, and in four salts with nearly degenerate d orbitals Fe's Mössbauer splittings were mostly 1.6 to 3 times too large."}, "notes": ["The gradients are for atoms at rest. Vzz is the tensor's principal value of largest size. A coupling is the size of eQVzz/h, for the isotope's tabulated quadrupole moment Q (Stone, IAEA, INDC(NDS)-0833, 2021). A site's number counts its element's sites in the structure's order.", "The gradients are those of the magnetic state, whose order, uneven filling of the orbitals or slight distortion can give a site a gradient or an asymmetry that the structure's symmetry forbids. Where it makes a site's atoms differ, the largest is given. An NQR line leaves out the hyperfine field of that order, which would split it.", "The remaining notes are on the crystal's structure and ground state.", "Without a U, r²SCAN can turn an insulating sulfide or selenide with moments into a metal, as r²SCAN did GaV₄S₈ in our tests, though most such metals had no gap in HSE06 either.", "r²SCAN can give a metal moments that are too large, or that the real one lacks, and can choose the wrong order."], "caution": "Some of these results are doubtful; see the notes after them.", "values": {"sites": {"Mg": {"Vzz_1e21_V_per_m2": -0.65, "asymmetry": 0.25, "isotope": "25Mg", "quadrupole_coupling_size_MHz": 3.13, "highest_NQR_line_MHz": 0.928}, "Ti": {"Vzz_1e21_V_per_m2": -2.84, "asymmetry": 0.05, "Vzz_axis": "along a", "isotope": "49Ti", "quadrupole_coupling_size_MHz": 17.0, "highest_NQR_line_MHz": 3.64}, "S1": {"Vzz_1e21_V_per_m2": 1.18, "asymmetry": 0.12, "isotope": "33S", "quadrupole_coupling_size_MHz": 1.97, "highest_NQR_line_MHz": 0.989}, "S2": {"Vzz_1e21_V_per_m2": -1.2, "asymmetry": 0.77, "isotope": "33S", "quadrupole_coupling_size_MHz": 2.01, "highest_NQR_line_MHz": 1.1}}}, "structure": {"cell": {"a": 13.308, "b": 3.504, "c": 6.077, "beta": 114.9}, "sites": [["Mg", "2a", 0, 0, 0], ["Ti", "4i", 0.2592, 0, 0.2899], ["S", "4i", 0.1225, 0, 0.4588], ["S", "4i", 0.3597, 0, 0.0136]], "relaxed_in": "r²SCAN", "starting_structure": "a calculated one from the Alexandria database"}, "ground_state": {"method": "r²SCAN", "program": "dft", "energy_above_hull_meV_per_atom": 35, "magnetic_order": "ferromagnetic", "kind_of_order_is_decided_in_this_method": false}, "notes_on_the_results": {"notes": ["At Mg, S1 and S2, a coarser mesh of k-points may change the gradient by up to a quarter, or by 0.04 × 10²¹ V/m² where it is small.", "The remaining notes are on the crystal's structure and ground state.", "Learned potentials relaxed some other structures of this formula and put them higher, and DFT didn't calculate them, so one may still be lower.", "The magnetic order is undecided, since the lowest states are too close to rank with confidence."]}, "run_times": {"this_property": ["r²SCAN single point with electric field gradients, 2 runs (7 atoms, spin-polarised): 44 s (1,536 k-points) and 69 s (3,000 k-points) on 16 vCPUs (AMD EPYC)."]}}